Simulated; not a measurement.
{"formula": "SrO", "space_group": "Fm-3m", "property": "relaxed structure and ground state", "method": {"name": "r²SCAN", "program": "VASP 6.6.1", "in_general": "The crystal is relaxed with density functional theory in VASP, a plane-wave PAW code, using r²SCAN, a meta-GGA functional, with spin. DFT starts from a learned potential's guess (PET-MAD or PET-OMat) where that lies near the starting structure, and from the starting structure too where the guess goes far. A few collinear magnetic orders are tried wherever a moment survives, and the relaxation keeps the starting symmetry unless such an order lowers it. All this is at 0 K, for perfectly ordered crystals, without zero-point energy, spin–orbit coupling, a Hubbard U or long-range dispersion forces. VASP gives the energies, forces and stresses, and our own optimiser moves the atoms and the cell, with the stress corrected for the finite cutoff."}, "structure": {"cell": {"a": 5.159}, "sites": [["Sr", "4a", 0, 0, 0], ["O", "4b", 0.5, 0.5, 0.5]], "relaxed_in": "r²SCAN", "starting_structure": "a measured one from the Crystallography Open Database", "before_relaxation": {"space_group": "Fm-3m", "cell": {"a": 5.143}, "sites": [["Sr", "4a", 0, 0, 0], ["O", "4b", 0.5, 0.5, 0.5]]}}, "values": {"volume_Å3_per_atom": 17.17, "density_g_per_cm3": 5.01, "formation_energy_eV_per_atom": -2.984, "cohesive_energy_eV_per_atom": 5.28, "band_gap_eV": 3.8, "least_direct_gap_eV": 3.88, "magnetic_order": "none"}, "measured": ["Measured at 298 K: a = 5.161 Å (Verbraeken et al., Journal of Materials Chemistry, 2009; COD 7200689). The relaxed volume is 0.1% smaller.", "The calculation began from the structure of COD 7102430 (Hayward, Chemical Communications, 2004, doi:10.1039/b312792c)."], "notes_on_the_results": {"notes": ["Relaxed SrO: space group Fm-3m, 2 atoms in the primitive cell, 17.17 Å³ per atom, 5.01 g/cm³", "Neighbours: Sr has 6 O at 2.58 Å [SrO₆ octahedron]. O has 6 Sr at 2.58 Å. The shortest Sr–Sr distance is 3.65 Å.", "Formation energy: −2.984 eV per atom, from fcc Sr (space group Fm-3m, ferromagnetic in r²SCAN, unlike the real metal; the moments lower it by about 8 meV per atom) and O₂ molecules.", "Cohesive energy: 5.28 eV per atom, from free atoms. The elements' own are Sr 1.79, O 2.81.", "Magnetism: no moments survive from a start with parallel spins.", "Band gap (r²SCAN): 3.80 eV, indirect, from Γ to X. The least direct gap is 3.88 eV, at X."]}, "run_times": {"this_calculation": ["VASP, r²SCAN single point, 2 runs (2 atoms): 11 s (5×5×5 k-mesh, spin-polarised, light settings) and 13 s (8×8×8 k-mesh) on 4 vCPUs (AMD EPYC).", "The learned potential PET-OMat, finite-difference Hessian to precondition DFT's relaxation (2 atoms): 9 s on 4 vCPUs (AMD EPYC).", "VASP, r²SCAN relaxation (2 atoms, 5×5×5 k-mesh, 2 steps): 19 s on 4 vCPUs (AMD EPYC).", "VASP, r²SCAN single point with band energies (2 atoms, 7×7×7 k-mesh, bands at 86 k-points): 25 s on 4 vCPUs (AMD EPYC).", "Together these used 5.1 vCPU-minutes."]}}